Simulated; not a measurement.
{"film": "Ru", "face": "Ru(0001)", "precursor": "RuO4", "co_reactants": ["N2H4"], "about": "A calculated cycle of thermal atomic layer deposition (ALD), in growth on one face of the film itself, so it says nothing of nucleation on another material. Its values are calculated, and use a measurement only where they say so. The precursor and the process may never have been tried, and volatility wasn't calculated. * marks an adsorbed species, (g) a gas and (s) a solid. Formulas show which atoms are joined, and no multiple bonds.", "caveat": "In rev-vdW-DF2's tests of this slab with Cl, CO and an adatom, a finer k-mesh than the energies' moved an energy of adsorption by up to 0.01 eV (0.5%), a wider cell (where the site was the same) by 0.01 eV (0.6%), and more held layers by 0.07 eV (3.3%), where the percentages are of those energies' mean size.", "series": ["Thermal ALD on Ru(0001) with N2H4, in which the metal's precursor changes", "Thermal ALD on Ru(0001) from RuO4, in which the co-reactant changes", "Thermal ALD from RuO4 and N2H4, in which the film or its face changes"], "conditions": "RuO4 at 10 Pa for 2 s, then N2H4 at 100 Pa for 10 s, each followed by 5 s in vacuum.", "method": {"slab": "The slab was cut from the crystal at rev-vdW-DF2's lattice (a = 2.711, c = 4.276 Å), and is 6.4 Å thick, with its lowest 50% of atoms held.", "dft": "Plane-wave PAW DFT in our DFT code. Each adsorbed fragment and each step was calculated alone on a slab about 11 to 14 Å wide. Learned potentials proposed poses and paths, and rev-vdW-DF2 gave the structures and the adsorbates' harmonic vibrations. r²SCAN+rVV10, optB88-vdW and RPBE are single points on those. optB88-vdW is close kin to rev-vdW-DF2, so their agreement shows little. RPBE has no dispersion, and can leave a molecule unbound on those structures, which acts as a false barrier to its landing, so its kinetics means little for bulky precursors.", "network": "The steps were listed by rule: the loss of each ligand, the scissions of small fragments, chosen transfers of H and of ligands, and the ways to volatile products. A step outside that list may be faster. A metal complex or silane that any of our cycles doses is taken only in the pose in which it lands, even where a step makes it on the face. Some have a form that is lower by 0.2 to about 2 eV, so such a step can be far too slow.", "rates": "Harmonic transition-state theory, on the adsorbates' own modes less a saddle's lowest, with those under 50 cm⁻¹ raised to that, and ideal gases with their full entropy. There's no tunnelling, and equivalent paths count once. Diffusion and a molecule's landing in its adsorbed state are assumed to have no barrier. An atom joins or leaves a solid, with no barrier, as a bare adatom. On a flat face a lone one usually lies well above the solid, so the last ligand may leave more easily at a real step or island. A metal atom can also do so with one of the face's O, as at a kink, and in a further run with one halogen. Either can give etching, which may or may not be real. Where DFT's layers of a compound film's own elements, or of Al or Zn, gather into islands, atoms also pass straight between those and the solids, which can speed etching as well as growth, though a step's values are a lone adatom's. Other atoms first have to leave theirs.", "simulation": "Our own mean-field rate equations, with 15 sites a nm² and nothing fitted to measurements, ran from the clean face for up to 100 cycles. Residues can go on building up for thousands, so even a growth that isn't marked as still changing may later fall, or stop. By-products never return, one with a metal, Si or B but no C or H leaves no faster than its vapour pressure in that functional allows (where it isn't also a reactant, and the calculated solids and 100 Pa of O2 can make it up; RPBE's is often many powers of ten above the others', and can give false etching), and the face keeps its structure. In a cycle, residues stay on top and block the face, and a solid that their chemical potentials favour is only noted. The precursor was also run by itself, on the steps that all its cycles on this face share, and once more with its metal's carbides, nitrides, oxides and phosphides free to grow and one atomic layer of the film within reach. Any carbon of its own can also become graphite, with no barrier, in a third such run, and in no other. In those three its own O, and its N except on a nitride, are crowded as its other fragments are. No other solid has a surface of its own, so the model can miss the growth of an oxide that ends a real window. The cycles ended sooner only where they repeated exactly, or were very slow to integrate. Any others are marked as still changing if their deposit varied by over 5% plus 0.005 atoms a nm² in the last 30, unless they swing. A swing's mean can depend on the time steps. Bare foreign adatoms that are under 1e-20 a site name no solid, unless the face also holds islands of them, or bare carbon chains.", "crowding": "A fragment's binding weakens as in DFT's layers of it, or of one with the same two or more atoms other than H, and steeply beyond the densest, which a small cell can make too sharp for a large ligand. Any other, and NH3, is raised by the layer's spreading pressure times its van der Waals footprint, and if it's volatile by at most its binding. Any attraction in DFT's layers is left out, unless single atoms gather into islands. A gas with a calculated vapour pressure counts as volatile above 1e-4 Pa, a sharp switch that can itself start or stop the growth. Only this cycle's own layers lend their curves, so another cycle on this face may crowd the same fragment differently. A molecule that may lie on top of the layer takes almost no room, so one that evaporates slowly can pile up past a layer. A metal complex's saddle is raised as its reactants are, and any other by the mean of its two sides. There are no hydrogen bonds between unlike species, so NH3 and H2O are hindered too much. In 5678 of our rev-vdW-DF2 calculations of a fragment or a saddle in a layer of another, made after this rule was chosen, the mean rise was 0.52 eV, and 0.80 eV by this rule, whose mean error was 0.50 eV (77% of the rises' mean size). 40% of those layers were of O, CO, Cl or F, and 75% on pure metals. A full layer can jam, since a step's products need their whole size in it, which can give a false lack of growth. Growth can be very sensitive to those sizes: making one residue 7% smaller cut one cycle's a hundredfold, and giving fragments that differ only in H their own sizes, in place of one, moved some onsets by over 200 K, in several functionals alike. The model also assumes that H crowds only H, that bare metal atoms crowd only each other, that a co-reactant's own O, N, halogen, Si, B, Al or Zn species crowd only each other (but for O beside a halide or oxide precursor), and that all the rest crowd each other. In DFT's layers those groups do crowd each other. The assumption stands in for a real layer's defects and for reactions on top of it, so the groups' amounts can add up to more than a real face holds. One further run has a single group."}, "checks_against_measurements": ["This model missed our pass mark against published processes (70% of each outcome right, and temperatures within 50 K, better than guessing their median and 75% in order). So did an earlier version, whose cases guided its changes. It ran at its own doses, on flat faces, and is fitted to no case, but wasn't built blind to any. Growth counted, self-limited or not, at any temperature that the paper tried, unless one foreign solid stayed favoured. The figures are rev-vdW-DF2's. Its new cases are too few for a pass. Of 6 processes that grew the metal, it grew it in 3, but all of those are just old cases with one more dose. In 6 that grew an oxide or a nitride, it grew no metal, but nothing else either. For 7 precursors, its temperatures of decomposition were a mean 219 K from the published ones (42% of the absolute temperature; +162 K with its sign), or 120 K (23%; +40 K) if their carbon can become graphite, against 85 K for guessing their median. Many of the published ones are only upper bounds, and one is disputed. On the old cases, which are no test of the changes, it grew the metal in 19 of the 24 that did (RPBE in 4, and rev-vdW-DF2 in 2 if every adsorbate crowds every other), and wrongly in 3 of the 11 that didn't. It was off by 78 K (16%; +58 K) in 18 lowest reported temperatures of growth, against 47 K for guessing, and by 267 K (50%; +255 K) in 8 of decomposition, or 126 K (24%; +37 K) with graphite, against 86 K. Temperatures outside 50 to 650 °C count as those ends, and without graphite 9 of the 15 precursors didn't decompose below 650 °C. Most of the processes that grew the metal burn the ligands of Ru, Rh or Ir, and none confirms the model's growth from a chloride, or of a silicide or an aluminide.", "Against the tabulated enthalpies of 26 whole reactions of 12 precursors (halides, carbonyls and RuO₄), for each molecule of precursor, the mean absolute error was 1.57 eV (47% of the mean size) in rev-vdW-DF2, 1.59 (47%) in r²SCAN+rVV10, 1.94 (57%) in optB88-vdW and 1.76 (52%) in RPBE. Every one was too far uphill in every method, so the methods' spread doesn't show this error. VASP repeated three of them in all but RPBE, and was a further 0.05 to 0.36 eV uphill (2% to 13% of the error). In rev-vdW-DF2, 93 differences between them of over 0.3 eV (5.1 on average) were 15% off, and 95% had the right sign. So rev-vdW-DF2 missed our pass mark (0.5 eV and 15%). For 3 that burn two precursors' ligands, the mean absolute error was 5.53 eV (8.9% of the mean size) in rev-vdW-DF2, 4.46 (7.1%) in r²SCAN+rVV10, 5.67 (9.1%) in optB88-vdW and 4.88 (7.8%) in RPBE. So rev-vdW-DF2 missed our pass mark (the same).", "Against 15 barriers of small molecules on Ru, Rh, Ir and NiAl, derived from measurements (three are those of functionals that match molecular beams, one of them RPBE), the mean absolute error was 0.41 eV (46% of the mean size) in rev-vdW-DF2, 0.50 (55%) in r²SCAN+rVV10, 0.35 (39%) in optB88-vdW and 0.16 (18%) in RPBE. On average rev-vdW-DF2 put the 7 from the gas 0.56 eV (77%) too low, the 5 splittings on the surface 0.29 eV (31%) too low and the 3 recombinations 0.28 eV (22%) too high. In rev-vdW-DF2, 29 differences between them of over 0.2 eV (0.87 on average) were 58% off, and 86% had the right sign. So rev-vdW-DF2 missed our pass mark (0.2 eV and 25%, with differences under 50% off and 85% right in sign). RPBE met it. Trends between faces are barely tested. No measured case had a halogen, a precursor or a large ligand, or was on Mo or a silicide.", "Against 9 binding energies of H, O and small molecules on Ru, Rh and Ir, derived from measurements, the mean absolute error was 0.33 eV (29% of the mean size) in rev-vdW-DF2, 0.49 (43%) in r²SCAN+rVV10, 0.33 (29%) in optB88-vdW and 0.29 (25%) in RPBE. In rev-vdW-DF2, all of them were too strong. RPBE's error is mostly that of NH₃ and two alkanes, which it binds too weakly or not at all. In rev-vdW-DF2, 7 differences between them of over 0.2 eV (0.61 on average) were 25% off, and 100% had the right sign. So rev-vdW-DF2 missed our pass mark (0.2 eV and 25%, with differences under 50% off and 85% right in sign). Trends between faces are barely tested. No measured case had a halogen, a precursor or a large ligand, or was on Mo or a compound."], "this_network": {"fragments": 25, "steps": {"with a saddle": 40, "with no saddle on their lowest proposed path": 1}, "layers": 8}, "how_steps_are_given": "Each functional's list is the reaction energy and the barrier (electronic, in eV), and log10 of the rate constant per second at 200, 300 and 400 °C. All are for the bare face, and count from reactants that lie apart, so crowding changes them. A rate is the constant times each reactant's coverage, and a landing's is for one site at its dose's pressure. The bonds and the prefactor are rev-vdW-DF2's, and the prefactor goes with the electronic barrier at 300 °C. The lists of fastest steps rank only scissions, chosen transfers and desorption, and not additions or most other reverse steps, which may be faster.", "cycle": {"simulation": "rev-vdW-DF2's at 275 °C", "outcome": "self-limited growth", "its last cycle's balance for each Ru atom, to two figures, without traces but with side reactions, which an endless supply of gas can make huge": "RuO4(g) + 16 N2H4(g) → Ru(s) + 9.2 NHNH(g) + 19 H2(g) + 7 N2(g) + 4 H2O(g)", "route": "One closed route along that cycle's net flows, for one unit of Ru. Others run beside it, so its net reaction needn't be the balance.", "net": {"reaction": "RuO4(g) + 8 N2H4(g) → Ru(s) + 8 NHNH(g) + 4 H2(g) + 4 H2O(g)", "electronic energy, and free energy at 200, 300 and 400 °C with each gas at 1 bar, in eV": {"rev-vdW-DF2": [4.39, -1.83, -2.82, -3.8], "r²SCAN+rVV10": [5.05, -1.17, -2.15, -3.14], "optB88-vdW": [4.24, -1.98, -2.97, -3.96], "RPBE": [3.93, -2.29, -3.27, -4.26]}, "agreement": "The functionals agree on the sign at 300 °C, where they differ by up to 1.12 eV, or 40% of its mean size.", "by_other_methods": {"about": "Enthalpy at 298 K, partly from measurement. The gases and the solid's free atoms are in each method, in Gaussians, with rev-vdW-DF2's vibrations. The atoms condense by their elements' measured enthalpies of sublimation (CRC Handbook, 2000), and a compound forms from its elements in rev-vdW-DF2. It has no spin–orbit coupling, whose lowering of a heavy atom would put deposition further downhill. No rate or simulation uses it. Against the tabulated enthalpies of 12 reductions of gaseous halides and oxides by H₂, the mean absolute error was 0.46 eV (20% of the mean size) in ωB97M-V, 0.55 (23%) in ωB97M(2) and 0.35 (15%) in CCSD(T). So ωB97M-V missed our pass mark (0.5 eV and 15%). On the 26 reactions by which the slabs' methods were checked, the mean absolute error was 0.72 eV (21% of the mean size) in ωB97M-V, 0.85 (25%) in ωB97M(2) and 0.32 (9.4%) in CCSD(T). On the 3 that burn ligands, the mean absolute error was 1.68 eV (2.7% of the mean size) in ωB97M-V, 1.68 (2.7%) in ωB97M(2) and 0.32 (2.1%) in CCSD(T) (on the 1 that gave a value). No scored case had Rh or Ir.", "enthalpy_at_25_°C_eV": {"CCSD(T)": 0.51, "ωB97M-V": -0.32, "ωB97M(2)": 1.87}}}, "doses": [{"dose": "RuO4", "sum": "RuO4(g) → Ru(s) + 4 O*", "steps": [{"step": "RuO4(g) → RuO4*", "rev-vdW-DF2": [-4.7, 0.0, 3.8, 3.8, 3.7], "r²SCAN+rVV10": [-5.44, 0.0, 3.8, 3.8, 3.7], "optB88-vdW": [-4.7, 0.0, 3.8, 3.8, 3.7], "RPBE": [-2.85, 0.0, 3.8, 3.8, 3.7]}, {"step": "RuO4* → RuO3* + O*, with no saddle by assumption", "note": "Many starts of RuO4* fell apart as they relaxed on the learned potential PET-MAD, so the simulation lets it split and rejoin with no saddle, beside any path that has one. DFT didn't test that.", "reaction_energy_eV": {"rev-vdW-DF2": -1.22, "r²SCAN+rVV10": -1.35, "optB88-vdW": -1.2, "RPBE": -1.35}}, {"step": "RuO3* → RuO2* + O*", "rev-vdW-DF2": [-0.76, 0.35, 9.2, 9.8, 10.3], "r²SCAN+rVV10": [-0.84, 0.37, 9.0, 9.7, 10.1], "optB88-vdW": [-0.76, 0.34, 9.2, 9.9, 10.3], "RPBE": [-0.4, 0.48, 7.8, 8.7, 9.3], "bonds_at_the_saddle": "Ru–O 2.14 Å", "log10_prefactor": 12.9}, {"step": "RuO2* → RuO* + O*", "rev-vdW-DF2": [-0.41, 0.2, 10.8, 11.2, 11.4], "r²SCAN+rVV10": [-0.41, 0.19, 10.9, 11.3, 11.5], "optB88-vdW": [-0.41, 0.2, 10.8, 11.2, 11.5], "RPBE": [-0.72, 0.21, 10.7, 11.1, 11.4], "bonds_at_the_saddle": "Ru–O 2.40 Å", "log10_prefactor": 13.0}, {"step": "RuO* → Ru(s) + O*, as at a kink, with no saddle by assumption", "reaction_energy_eV": {"rev-vdW-DF2": -1.85, "r²SCAN+rVV10": -2.03, "optB88-vdW": -1.77, "RPBE": -1.39}}]}, {"dose": "N2H4", "sum": "8 N2H4(g) + 4 O* → 8 NHNH(g) + 4 H2(g) + 4 H2O(g)", "steps": [{"step": "N2H4(g) → N2H4*", "times": "8", "rev-vdW-DF2": [-1.74, 0.0, 5.2, 5.1, 5.1], "r²SCAN+rVV10": [-1.91, 0.0, 5.2, 5.1, 5.1], "optB88-vdW": [-1.68, 0.0, 5.2, 5.1, 5.1], "RPBE": [-0.78, 0.0, 5.2, 5.1, 5.1]}, {"step": "N2H4* + O* → NH2NH* + OH*", "times": "8", "rev-vdW-DF2": [-0.01, 0.58, 7.9, 8.7, 9.3], "r²SCAN+rVV10": [0.0, 0.66, 7.0, 8.0, 8.7], "optB88-vdW": [0.01, 0.59, 7.8, 8.6, 9.2], "RPBE": [0.06, 0.56, 8.1, 8.9, 9.4], "bonds_at_the_saddle": "N–H 1.37 Å, H–O 1.17 Å", "log10_prefactor": 13.8}, {"step": "NH2NH* → NHNH* + H*", "times": "8", "rev-vdW-DF2": [-0.03, 1.23, 3.0, 4.9, 6.3], "r²SCAN+rVV10": [-0.07, 1.34, 1.8, 3.9, 5.4], "optB88-vdW": [0.04, 1.27, 2.6, 4.6, 6.0], "RPBE": [0.05, 1.29, 2.4, 4.4, 5.8], "bonds_at_the_saddle": "N–H 1.52 Å", "log10_prefactor": 15.7}, {"step": "NHNH* → NHNH(g)", "times": "8", "rev-vdW-DF2": [2.61, 2.61, -9.6, -5.0, -1.7], "r²SCAN+rVV10": [2.87, 2.87, -12.4, -7.2, -3.6], "optB88-vdW": [2.5, 2.5, -8.4, -4.0, -0.8], "RPBE": [1.64, 1.64, 0.7, 3.6, 5.6], "log10_prefactor": 18.0}, {"step": "2 OH* → H2O* + O*", "times": "4", "rev-vdW-DF2": [-0.2, 0.33, 9.9, 10.3, 10.6], "r²SCAN+rVV10": [-0.18, 0.43, 8.9, 9.5, 10.0], "optB88-vdW": [-0.21, 0.33, 9.9, 10.4, 10.7], "RPBE": [-0.39, 0.18, 11.5, 11.7, 11.8], "bonds_at_the_saddle": "O–H 1.30 Å, H–O 1.16 Å", "log10_prefactor": 13.3}, {"step": "H2O* → H2O(g)", "times": "4", "rev-vdW-DF2": [0.61, 0.61, 9.0, 9.9, 10.6], "r²SCAN+rVV10": [0.74, 0.74, 7.6, 8.8, 9.6], "optB88-vdW": [0.61, 0.61, 9.0, 10.0, 10.6], "RPBE": [0.17, 0.17, 13.0, 13.1, 13.1], "log10_prefactor": 15.3}, {"step": "2 H* → H2*, with no saddle by assumption", "times": "4", "note": "Many starts of H2* fell apart as they relaxed on the learned potential PET-MAD, so the simulation lets it split and rejoin with no saddle, beside any path that has one. DFT didn't test that.", "reaction_energy_eV": {"rev-vdW-DF2": 0.71, "r²SCAN+rVV10": 0.77, "optB88-vdW": 0.67, "RPBE": 0.66}}, {"step": "H2* → H2(g)", "times": "4", "rev-vdW-DF2": [0.52, 0.52, 9.1, 9.9, 10.5], "r²SCAN+rVV10": [0.69, 0.69, 7.3, 8.5, 9.3], "optB88-vdW": [0.44, 0.44, 9.9, 10.6, 11.1], "RPBE": [0.28, 0.28, 11.6, 12.0, 12.3], "log10_prefactor": 14.5}]}]}, "competing_reactions": {"fastest_steps_of_each_reactant_and_ligand": {"RuO4*": [{"step": "RuO4* → RuO3* + O*, with no saddle by assumption", "values": "as above"}, {"step": "RuO4* → RuO3* + O*", "note": "In DFT further bonds parted beyond its top.", "rev-vdW-DF2": [-1.22, 0.13, 10.3, 10.6, 10.7], "r²SCAN+rVV10": [-1.35, 0.08, 10.8, 11.0, 11.1], "optB88-vdW": [-1.2, 0.14, 10.1, 10.4, 10.6], "RPBE": [-1.35, 0.22, 9.3, 9.7, 10.0], "bonds_at_the_saddle": "Ru–O 2.11 Å", "log10_prefactor": 11.7}, {"step": "RuO4* → RuO4(g)", "rev-vdW-DF2": [4.7, 4.7, -33.4, -24.8, -18.8], "r²SCAN+rVV10": [5.44, 5.44, -41.3, -31.3, -24.3], "optB88-vdW": [4.7, 4.7, -33.4, -24.8, -18.8], "RPBE": [2.85, 2.85, -13.8, -8.6, -5.0], "log10_prefactor": 16.5}], "N2H4*": [{"step": "N2H4* → 2 NH2*", "rev-vdW-DF2": [-1.65, 0.31, 10.5, 11.0, 11.3], "r²SCAN+rVV10": [-1.76, 0.4, 9.5, 10.2, 10.6], "optB88-vdW": [-1.67, 0.26, 11.0, 11.4, 11.7], "RPBE": [-1.59, 0.29, 10.7, 11.1, 11.4], "bonds_at_the_saddle": "N–N 1.89 Å", "log10_prefactor": 13.7}, {"step": "N2H4* + O* → NH2NH* + OH*", "values": "as above"}, {"step": "N2H4* → NH2NH* + H*", "rev-vdW-DF2": [-0.74, 0.86, 6.3, 7.6, 8.4], "r²SCAN+rVV10": [-0.81, 0.93, 5.6, 7.0, 7.9], "optB88-vdW": [-0.68, 0.9, 5.9, 7.2, 8.2], "RPBE": [-0.61, 0.92, 5.7, 7.1, 8.0], "bonds_at_the_saddle": "N–H 1.53 Å", "log10_prefactor": 15.1}, {"step": "N2H4* → N2H4(g)", "rev-vdW-DF2": [1.74, 1.74, -0.6, 2.4, 4.5], "r²SCAN+rVV10": [1.91, 1.91, -2.5, 0.9, 3.2], "optB88-vdW": [1.68, 1.68, 0.0, 2.9, 5.0], "RPBE": [0.78, 0.78, 9.5, 10.8, 11.7], "log10_prefactor": 17.7}]}, "the_precursor_alone": {"about": "One dose and purge of the precursor on the clean face at 400 °C, in rev-vdW-DF2's simulation.", "gases_given_off_less_taken_up_per_nm2": {"RuO4(g)": -3.5, "RuO3(g)": 0.018}, "left_on_each_nm2": {"O*": 14}, "one_of_its_routes": "RuO4(g) → Ru(s) + 4 O*", "steps": [{"step": "RuO4(g) → RuO4*", "values": "as above"}, {"step": "RuO4* → RuO3* + O*, with no saddle by assumption", "values": "as above"}, {"step": "RuO3* → RuO2* + O*", "values": "as above"}, {"step": "RuO2* → RuO* + O*", "values": "as above"}, {"step": "RuO* → Ru(s) + O*, as at a kink, with no saddle by assumption", "values": "as above"}]}, "by_thermodynamics": {"about": "Each reactant's most favourable overall reaction by itself or with the film, whatever its rate, among the calculated solids and this network's gases, by rev-vdW-DF2's free energy at 300 °C.", "RuO4": {"reaction": "Ru(s) + RuO4(g) → 2 RuO2(s)", "electronic energy, and free energy at 200, 300 and 400 °C with each gas at 1 bar, in eV": {"rev-vdW-DF2": [-3.74, -2.61, -2.39, -2.17], "r²SCAN+rVV10": [-4.71, -3.58, -3.36, -3.14], "optB88-vdW": [-4.13, -3.0, -2.77, -2.55], "RPBE": [-1.54, -0.41, -0.18, 0.04]}, "agreement": "The functionals agree on the sign at 300 °C, where they differ by up to 3.18 eV, or 146% of its mean size."}, "N2H4": {"reaction": "N2H4(g) → 2 H2(g) + N2(g)", "electronic energy, and free energy at 200, 300 and 400 °C with each gas at 1 bar, in eV": {"rev-vdW-DF2": [-0.21, -1.88, -2.13, -2.38], "r²SCAN+rVV10": [-0.06, -1.73, -1.98, -2.23], "optB88-vdW": [-0.34, -2.0, -2.25, -2.51], "RPBE": [-0.4, -2.07, -2.32, -2.57]}, "agreement": "The functionals agree on the sign at 300 °C, where they differ by up to 0.34 eV, or 16% of its mean size."}}, "decomposition_in_the_gas": {"method": "Single points in Gaussian bases in our DFT code, on PBE0-D3(BJ) structures, for the single steps that a search with the learned potential OrbMol-v2 found likeliest. Saddles have transition-state theory's rates, and bonds that break without one a ceiling, from rejoining at every collision. The rates are for 10 Pa of the vapour in 100 Pa of N2, and are forward ones alone, so less is lost where the products rejoin. Surfaces, chains and routes of several steps aren't counted, and can be far faster. Against 5 measured rates of silanes' and aluminium alkyls' eliminations at high pressure, the rates were off by a mean factor of 18.1 in ωB97M-V, 19.8 in PBE0-D3(BJ) and 86.0 in r²SCAN-D4. As free-energy barriers, in ωB97M-V, 8 differences between them of over 0.2 eV (0.68 on average) were 29% off, and 100% had the right sign. So ωB97M-V missed our pass mark (tenfold, with differences under 50% off and 85% right in sign). No transition metal's rate was checked, nor the slowing at low pressure. These rates aren't in the simulation.", "RuO4": {"fastest_at_400_°C": "RuO4 → RuO3 + O", "doubts": ["Some of these results are doubtful; see the notes after them."], "log10 of a ceiling on the calculated channels' forward rate per second at 200, 300 and 400 °C": {"ωB97M-V": [-20.2, -14.3, -10.3], "PBE0-D3(BJ)": [-25.2, -18.4, -13.7], "r²SCAN-D4": [-33.4, -25.1, -19.3], "ωB97M(2)": [-27.5, -20.3, -15.3], "CCSD(T)": [-25.0, -18.2, -13.6]}, "notes_on_the_results": {"doubts": ["The total lacks RuO4 → RuO2 + O2, which has no rate but may be faster."]}}, "N2H4": {"fastest_at_400_°C": "N2H4 → 2 NH2", "doubts": ["The total lacks N2H4 → NHNH + H2, which has no rate but may be faster."], "log10 of a ceiling on the calculated channels' forward rate per second at 200, 300 and 400 °C": {"ωB97M-V": [-16.7, -11.6, -8.0], "PBE0-D3(BJ)": [-16.1, -11.1, -7.6], "r²SCAN-D4": [-13.5, -9.0, -5.9], "ωB97M(2)": [-16.8, -11.7, -8.1], "CCSD(T)": [-15.6, -10.7, -7.3]}}}}, "simulated_growth": {"about": "Simulated every 25 °C. Growth is the metal's atoms a nm² in the last cycle, and counts from 0.15. It's unlimited, as in chemical vapour deposition, if it's over 30 or if a dose of the precursor by itself still deposits over a quarter as much after 200 to 1,900 s of it, on the shared steps, which lack any traps or routes that this cycle's add. That deposit may then still be changing, by tenfold or more. What one reactant deposits otherwise is named at about that share, and etching is a net loss of the metal. Such rates assume an endless supply of gas. Self-limited growth needn't be saturated, since the cycle may clear the residues that stop a reactant by itself. A window is where growth is self-limited, the metal's share of the deposit is within 9 at.% of the film's, the precursor doesn't go on depositing with its residues, and no foreign solid is named. One is named only if it's favoured at the end of every dose (in unlimited growth, of the precursor's), among the elements and the incomplete set of compounds, nearly all binary, that were calculated. The face also has to hold over one atom a nm² of each of its foreign elements, even if only in whole ligands, so a solid may be favoured within a window too. Of several, the one that gains most for each of its atoms is named, though another may be more stable. All four functionals put every checked deposition from a halide, a carbonyl or RuO4 too far uphill, by about half of its enthalpy's mean size, so a lack of growth, or etching, may be false even where they agree.", "doubt": "RuO3 leaves as fast as its vapour pressure in the model allows at 425 to 650 °C in rev-vdW-DF2; 625 to 650 °C in r²SCAN+rVV10; 450 to 650 °C in optB88-vdW. That rate is an upper bound, and the pressure can be several powers of ten off, so any etching, onset or end of growth there is unsure. Up to 400 °C the film is etched as RuO3 in only some functionals (375 to 400 °C in RPBE), so that may be their error. At 375 °C that gas's vapour pressure is about 1e-7 Pa in rev-vdW-DF2, 1e-12 Pa in r²SCAN+rVV10, 1e-7 Pa in optB88-vdW and 1e4 Pa in RPBE.", "rev-vdW-DF2": {"outcomes": {"50 °C": "no growth of Ru", "75 to 125 °C": "no growth of Ru, with solid RuO2 favoured", "150 to 650 °C": "self-limited growth"}, "°C": [100, 150, 200, 250, 300, 350, 400], "Ru in a cycle": [0.025, 0.19, 1.6, 2.4, 2.5, 2.5, 2.5], "Ru from the precursor alone": [0.013, 0, 0, 0, 0, 0, 0], "still_changing_in_the_last_cycle": "50 and 100 °C", "earlier_cycles_that_did_grow_where_the_last_doesn't,_if_ten_or_more": {"50 °C": 16, "75 °C": 18, "100 °C": 13, "125 °C": 12}, "at_125_°C_where_the_cycles_give_no_growth": {"left_on_each_nm2": {"O*": 14, "NH*": 9.8, "N*": 2.0, "H*": 0.56}, "most_limiting_step": "N2H4* + O* → NH2NH* + OH*, in the dose and purge of N2H4. Its barrier on the bare face is 0.58 eV. Made ten times faster both ways, it raises the growth a few cycles later from 0.039 to 0.2, the most of 12 tried that pile up no residue. Over the last 20 of 200 more cycles the mean growth is 0.094 with that haste, and 0.039 without."}}, "r²SCAN+rVV10": {"outcomes": {"50 to 75 °C": "no growth of Ru", "100 to 175 °C": "no growth of Ru, with solid RuO2 favoured", "200 to 575 °C": "self-limited growth", "600 °C": "self-limited growth; the precursor by itself deposits more if its residues can form RuO2", "625 to 650 °C": "unlimited growth, with solid RuO2 favoured; the precursor by itself deposits more if its residues can form RuO2"}, "°C": [100, 150, 200, 250, 300, 350, 400], "Ru in a cycle": [0.011, 0.022, 0.24, 1.8, 2.5, 2.9, 2.9], "Ru from the precursor alone": [0, 0.0074, 0.016, 0.0093, 0, 0, 0], "still_changing_in_the_last_cycle": "75 to 100 and 150 °C", "at_175_°C_where_the_cycles_give_no_growth": {"left_on_each_nm2": {"O*": 14, "NH*": 10, "N*": 1.6, "H*": 1.4}, "most_limiting_step": "N2H4* + O* → NH2NH* + OH*, in the dose and purge of N2H4. Its barrier on the bare face is 0.66 eV. Made ten times faster both ways, it raises the growth a few cycles later from 0.054 to 0.21, the most of 15 tried that pile up no residue. Over the last 20 of 200 more cycles the mean growth is 0.12 with that haste, and 0.054 without."}}, "optB88-vdW": {"outcomes": {"50 to 150 °C": "no growth of Ru, with solid RuO2 favoured", "175 °C": "self-limited growth, with solid RuO2 favoured", "200 to 625 °C": "self-limited growth", "650 °C": "etching; the precursor by itself deposits more if its residues can form RuO2"}, "°C": [100, 150, 200, 250, 300, 350, 400], "Ru in a cycle": [0.0052, 0.082, 0.78, 2.0, 2.5, 2.5, 2.5], "Ru from the precursor alone": [0.0052, 0, 0, 0, 0, 0, 0], "at_150_°C_where_the_cycles_give_no_growth": {"left_on_each_nm2": {"O*": 13, "N*": 5.8, "NH*": 5.7, "H*": 0.051}, "most_limiting_step": "N2H4* + O* → NH2NH* + OH*, in the dose and purge of N2H4. Its barrier on the bare face is 0.59 eV. Made ten times faster both ways, it raises the growth a few cycles later from 0.082 to 0.22, the most of 16 tried that pile up no residue. Over the last 20 of 200 more cycles the mean growth is 0.22 with that haste, and 0.082 without."}}, "RPBE": {"outcomes": {"50 to 125 °C": "no growth of Ru", "150 to 275 °C": "no growth of Ru, with solid RuO2 favoured", "300 °C": "no growth of Ru", "325 to 650 °C": "etching"}, "°C": [100, 150, 200, 250, 300, 350, 400], "Ru in a cycle": [0, 0, 0, 0, -0.038, -0.47, -1.1], "Ru from the precursor alone": [0, 0, 0, 0, 0, -0.19, -1.5], "at_300_°C_where_the_cycles_give_no_growth": {"left_on_each_nm2": {"O*": 13, "N*": 7.6}}}, "rev-vdW-DF2, if every adsorbate crowds every other": {"50 to 250 °C": "no growth of Ru, with solid RuO2 favoured", "275 to 300 °C": "self-limited growth, with solid RuO2 favoured", "325 to 650 °C": "self-limited growth"}}, "one_simulated_cycle": {"about": "Cycle 3 of rev-vdW-DF2's simulation at 275 °C, on each nm². Only the largest amounts are given.", "doses": [{"dose": "RuO4", "gases_given_off_less_taken_up": {"RuO4(g)": -2.5, "N2(g)": 0.092, "H2O(g)": 0.008}, "left_after_its_purge": {"O*": 14, "N*": 7.9}}, {"dose": "N2H4", "gases_given_off_less_taken_up": {"H2(g)": 47, "N2H4(g)": -40, "NHNH(g)": 23, "N2(g)": 17, "H2O(g)": 9.9}, "left_after_its_purge": {"N*": 8.1, "O*": 4.0}}]}, "simulated_window_up_to_400_°C": {"rev-vdW-DF2": "150 to 400 °C", "r²SCAN+rVV10": "200 to 400 °C", "optB88-vdW": "200 to 400 °C", "RPBE": "none", "agreement": "The functionals disagree on whether there is one.", "rev-vdW-DF2, if every adsorbate crowds every other": "325 to 400 °C", "caveat": "Within rev-vdW-DF2's window, a long dose of the precursor by itself favours solid RuO2. It might go on decomposing on that solid, which the model can't show, so a real window may end far lower.", "solids_within_a_cycle": "At 275 °C rev-vdW-DF2 favours solid RuO2 after RuO4, by 0.18 eV an atom. The model keeps such atoms on top, for another dose to remove, so a real film may be less pure, or that solid.", "self-limited growth, without the window's other conditions": {"rev-vdW-DF2": "150 to 400 °C", "r²SCAN+rVV10": "200 to 400 °C", "optB88-vdW": "175 to 400 °C", "RPBE": "none"}}}